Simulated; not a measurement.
{"title": "H₂O breaking the Si–Si back bond of (*Si)₃Si(OH), on Si(111), with one H on each top Si atom", "sort": "cleavage of a back bond", "process": "chemical etching, by neutral molecules or atoms in a vacuum, with no ions, light or solvent", "equation": "(*Si)₃Si(OH) + H₂O(g) → (*Si)₂Si(OH)₂ + *SiH", "notation": "A star marks an atom that is bound to the rest of the solid, a dot a dangling bond, and (g) one molecule or atom in the gas.", "surface": "Si(111), with one H on each top Si atom. On the reacting Si atom, OH took the place of H.", "molecules": ["H₂O, water"], "series": [{"series": "A molecule breaks one of a surface atom's bonds (the proton's relay: none; the surface: Si(111), with one H on each top Si atom; the site: 1; the bond: to *Si (a back bond); the atom's end groups: (OH); the atom's bonds to the solid: 3)", "what_changes": "the etchant", "here": "H₂O"}, {"series": "A molecule breaks one of a surface atom's bonds (the etchant: H₂O; the surface: Si(111), with one H on each top Si atom; the site: 1; the bond: to *Si (a back bond); the atom's end groups: (OH); the atom's bonds to the solid: 3)", "what_changes": "the proton's relay", "here": "none"}, {"series": "A molecule breaks one of a surface atom's bonds (the etchant: H₂O; the proton's relay: none; the surface: Si(111), with one H on each top Si atom; the site: 1; the bond: to *Si (a back bond); the atom's bonds to the solid: 3)", "what_changes": "the atom's end groups", "here": "(OH)"}, {"series": "A molecule breaks one of a surface atom's bonds (the etchant: H₂O; the proton's relay: none; the atom's end groups: (OH); the atom's bonds to the solid: 3; the kind of bond: one to the solid)", "what_changes": "the surface and its site, and where an atom has unlike bonds the one that breaks", "here": "Si(111), with one H on each top Si atom; site 1; (*Si)₃Si(OH); bond to *Si (a back bond)"}, {"series": "A molecule breaks one of a surface atom's bonds (the etchant: H₂O; the proton's relay: none; the surface: Si(111), with one H on each top Si atom; the site: 1; the atom's end groups at first: (OH); the kind of bond: one to the solid; the earlier steps' gas: H₂O)", "what_changes": "the number of earlier steps on that atom", "here": "0, (*Si)₃Si(OH), bond to *Si (a back bond)"}], "method": {"slab": "The slab was cut from the bulk crystal, with 3 bilayers and an H-capped back. The lowest bilayer and its H are held. For this record DFT relaxed all but the 27 held atoms of the slab's 73 (Si₅₄H₁₈O), in a periodic cell of 11.53 by 11.53 Å at 120° (1.15 nm²) that is 25 Å high. The cell's sides and the held atoms' places were set beforehand, with our DFT code, another plane-wave PAW code.", "dft": "Plane-wave PAW DFT in VASP 6.6.1, with a cutoff of 500 eV, a 2×2 mesh of k-points shifted from Γ by 0.5 and 0.5 of a step, Gaussian smearing of 0.01 eV and a dipole correction. Each gas is one molecule in a box, at the same cutoff. The PAW datasets are VASP's H_GW, O_GW_new and Si, whose projectors are applied in real space on slabs. Structures were converged on r²SCAN+rVV10's own forces, to 0.03 eV/Å unless a doubt says otherwise, by our optimiser, in which a learned potential only chooses the next point. Each energy is then a single point from a fresh start, with its total moment held at a whole number. Where a closed shell on a slab had orbitals that polarise easily, or a narrow gap, a start with opposed moments was tried too, and a triplet if that won, if the gap was narrow or, in r²SCAN+rVV10, if one atom had filled and empty levels close together. A molecule with a small gap was tried at other total moments. Other methods began from r²SCAN+rVV10's moments, and on a slab kept an open shell's total. The lowest state is given, and that search can miss a lower one. The values in HSE06-D3(BJ), rev-vdW-DF2 and RPBE are such single points on r²SCAN+rVV10's structures, and not those methods' own minima or saddles. RPBE has no dispersion term, so can put a state that dispersion binds, as it does a large adsorbed molecule, far too high. Short launches in RPBE start each run, seed its spins, and print the charges of r²SCAN+rVV10's orbitals, which they then hold still. Their energies and forces, of which VASP can warn, aren't used. HSE06's exact exchange is on VASP's coarser grid (PRECFOCK = Fast), which by an estimate puts about 1% of such cases off by 0.02 to 0.05 eV, or over 10% of a small value.", "search": "Paths were searched with the potential PET-MAD (PET-MAD-S 1.6, learned from r²SCAN without spin), with D3(BJ) added. From 3 choices of reacting atoms it relaxed 107 poses with the bonds half made, tried to climb from 13 of them to saddles, and drove the bonds from 10 other starts, and found 23 paths, repeats included. 3 of the lowest paths were then tried in DFT. The record gives one that runs downhill from the gas if there is one, and otherwise the lowest, preferring those without side reactions. Each saddle has a negative curvature in DFT, and was followed down on both sides. A lower path, or another reaction altogether, may exist. Any barrier between the gas and the path's start wasn't searched for in DFT. Beside those counts, a second search from 28 new starts, with another learned potential, offered DFT one further path. The lowest product was also sought by a second search, from new starts.", "clusters": "A value “on a cluster” is the slab's in HSE06-D3(BJ), plus the named method's less HSE06-D3(BJ)'s on H18O2Si7, which is cut from each structure around the reacting atoms, with H on its 13 cut bonds. A gas is its own cluster. Those runs are PySCF's, all-electron and scalar-relativistic (X2C), with density fitting and no counterpoise correction. The functionals are in x2c-TZVPPall with added diffuse functions, and the VV10 and rVV10 terms are evaluated on densities that were converged without them. CCSD(T) is on restricted Hartree–Fock orbitals in x2c-TZVPPall, with a frozen core, and without the empty natural orbitals that MP2 and HSE06 hardly fill. MP2 adds those orbitals and the step to x2c-QZVPPall with diffuse functions, without extrapolating. Whatever the cluster leaves out, such as most of a molecule's binding by dispersion, stays the hybrid's. As a test of the cut, the change from r²SCAN+rVV10 to HSE06-D3(BJ) in the barrier differs by 0.01 eV between cluster and slab, or 0% of that value. In six steps of deposition, ωB97M-V's values on a cluster lay a mean 0.07 eV (6%) from its values on the whole slab in our DFT code, mostly binding more, and 0.19 eV (25%) for one adsorption.", "zero_point_terms": "They are harmonic, from the vibrations of 14 atoms at and around the reacting bonds, with all the others held. DFT's are from central differences of 0.03 Å, which soften the turning of an X–H, so that a free H₂'s or HF's reads up to about 200i cm⁻¹. "}, "known_errors": ["Where 17 saddles from the same search were set against experiments, mostly for small molecules on silicon and metals, r²SCAN+rVV10's energy from the gas was off by 0.38 eV on average (70% of their mean size), and too low in 16. Against seven measured activation energies of eliminations from silanes, halodisilanes and germanes in the gas, r²SCAN+rVV10 with zero-point terms was off by 0.18 eV on average (8%), and missed our mark on the changes between like reactions (0.28 eV off, or about 100% of their mean size). On those molecules ωB97M-V (7%) and CCSD(T) (5%) met our marks. The highest step of one atom's removal didn't predict the measured activation energies of eight whole etches of Si and SiO₂, and missed our mark. Three of those, all by halogens or their atoms, had a stage for which no path to a stable product was found, and the other five were off by 0.8 eV on average (about 80%). These checks, and any counts of repeated searches, are from calculations in our DFT code, another code. The quickest 26 of 28 steps that were searched afresh in both codes had the same sort of outcome, though in one a search found only a part of the path. Their r²SCAN+rVV10 barriers and other energies differed by a mean 0.018 eV (under 2%), and by at most 0.05 eV but for two reaction energies (0.13 and 0.28 eV), whose searches probably found different products. The other 2 weren't compared.", "In a random 44 steps with a whole barrier, a harder search from another seed moved that by a mean 0.04 eV (3%), and lowered no highest saddle by over 0.05 eV, but in two it found only a barrier 0.3 or 0.5 eV (5 or 48%) higher. Of eight with a partial or stray path, it lowered one by 1.05 eV (75% of those barriers' mean). Of 11 with no barrier, it gave a saddle in one. ", "Energies are electronic ones, extrapolated to no smearing, with no zero-point, thermal or entropy terms and no spin–orbit coupling. They hold for this slab and coverage, and the slab's size wasn't varied for this case."], "reacting_bonds": {"mechanism_searched": "The reacting Si atom gains OH, and the Si atom from which it parts gains H.", "site_and_mechanism": "directly", "bonds_to_form": ["Si46–O74", "Si37–H75"], "bonds_to_break": ["O74–H75", "Si46–Si37"]}, "outcome": "One saddle was found on the path.", "values": [{"quantity": "barrier", "definition": "The energy of the saddle less that of the adsorbed complex. The path itself starts 0.19 eV above the latter, and no barrier between those two was calculated.", "eV": {"r²SCAN+rVV10": 1.95, "CCSD(T) on a cluster": 2.18, "HSE06-D3(BJ)": 2.07, "rev-vdW-DF2": 1.94, "RPBE": 2.21, "ωB97M-V on a cluster": 2.05}, "agreement": "The slab's 3 methods with dispersion span 0.13 eV, or 7% of r²SCAN+rVV10's value.", "zero_point_term_to_add_eV": {"r²SCAN+rVV10": -0.12}}, {"quantity": "saddle's energy from the gas", "definition": "The energy of the saddle less that of the reactants apart. It's negative where the saddle lies below the gas's level.", "eV": {"r²SCAN+rVV10": 1.49, "CCSD(T) on a cluster": 1.79, "HSE06-D3(BJ)": 1.62, "rev-vdW-DF2": 1.5, "RPBE": 2.04, "ωB97M-V on a cluster": 1.64}, "agreement": "The slab's 3 methods with dispersion agree on the sign, and span 0.13 eV, or 9% of r²SCAN+rVV10's value. RPBE, without dispersion, has the same sign as r²SCAN+rVV10.", "zero_point_term_to_add_eV": {"r²SCAN+rVV10": -0.03}}, {"quantity": "reverse barrier", "definition": "The energy of the saddle less that of the path's end.", "eV": {"r²SCAN+rVV10": 1.69, "CCSD(T) on a cluster": 1.91, "HSE06-D3(BJ)": 1.65, "rev-vdW-DF2": 1.6, "RPBE": 1.59, "ωB97M-V on a cluster": 1.88}, "agreement": "The slab's 3 methods with dispersion span 0.09 eV, or 5% of r²SCAN+rVV10's value.", "zero_point_term_to_add_eV": {"r²SCAN+rVV10": -0.06}}, {"quantity": "adsorption energy", "definition": "The energy of the adsorbed complex less that of the reactants apart. It's negative where the gas binds, before it reacts. Only places near the reacting sites were searched.", "eV": {"r²SCAN+rVV10": -0.46, "CCSD(T) on a cluster": -0.39, "HSE06-D3(BJ)": -0.44, "rev-vdW-DF2": -0.44, "RPBE": -0.16, "ωB97M-V on a cluster": -0.4}, "agreement": "The slab's 3 methods with dispersion agree on the sign, and span 0.02 eV, or 4% of r²SCAN+rVV10's value. RPBE, without dispersion, has the same sign as r²SCAN+rVV10.", "zero_point_term_to_add_eV": {"r²SCAN+rVV10": 0.09}}, {"quantity": "reaction energy", "definition": "The energy of the path's end less that of the reactants apart. It's negative where the step releases energy. The product is the minimum in which this path ends, and may not be the lowest.", "eV": {"r²SCAN+rVV10": -0.19, "CCSD(T) on a cluster": -0.12, "HSE06-D3(BJ)": -0.03, "rev-vdW-DF2": -0.1, "RPBE": 0.46, "ωB97M-V on a cluster": -0.23}, "agreement": "The slab's 3 methods with dispersion agree on the sign, and span 0.16 eV, or 84% of r²SCAN+rVV10's value. RPBE, without dispersion, has the opposite sign to r²SCAN+rVV10.", "zero_point_term_to_add_eV": {"r²SCAN+rVV10": 0.03}}], "rate_constants": {"about": "log₁₀ of rates in s⁻¹ over one saddle at one site, by harmonic transition-state theory. Each takes its method's energies, and r²SCAN+rVV10's quantum vibrations of the atoms that the zero-point terms cover, with those under 50 cm⁻¹ raised to that. The spread is that of the methods with dispersion. It isn't the whole error, since tunnelling, other paths, anharmonic motion and the other atoms' entropy are left out. None is given where a barrier is too low for the theory, or from a molecule that the method binds by under 3kT. They haven't been checked against measurements, and aren't rates of growth or etching.", "tables": [{"of": "From the gas over the saddle. It's for a free site and an ideal gas at 1 Torr, and holds while adsorbed molecules mostly desorb again. None is given where they would mostly fill the site.", "rates": [{"celsius": 25, "log10_per_second": {"r²SCAN+rVV10": -22.4, "CCSD(T) on a cluster": -27.4, "HSE06-D3(BJ)": -24.6, "rev-vdW-DF2": -22.6, "RPBE": -31.8, "ωB97M-V on a cluster": -25.0}, "spread_in_decades": 5.0}, {"celsius": 250, "log10_per_second": {"r²SCAN+rVV10": -12.0, "CCSD(T) on a cluster": -14.8, "HSE06-D3(BJ)": -13.2, "rev-vdW-DF2": -12.1, "RPBE": -17.3, "ωB97M-V on a cluster": -13.4}, "spread_in_decades": 2.8}, {"celsius": 600, "log10_per_second": {"r²SCAN+rVV10": -6.3, "CCSD(T) on a cluster": -8.0, "HSE06-D3(BJ)": -7.0, "rev-vdW-DF2": -6.4, "RPBE": -9.5, "ωB97M-V on a cluster": -7.2}, "spread_in_decades": 1.7}]}, {"of": "From the adsorbed complex over the saddle. The molecule can desorb instead, so this doesn't rank gases by how readily they react.", "rates": [{"celsius": 25, "log10_per_second": {"r²SCAN+rVV10": -19.2, "CCSD(T) on a cluster": -23.1, "HSE06-D3(BJ)": -21.2, "rev-vdW-DF2": -19.1, "RPBE": null, "ωB97M-V on a cluster": -20.9}, "spread_in_decades": 4.0}, {"celsius": 250, "log10_per_second": {"r²SCAN+rVV10": -6.0, "CCSD(T) on a cluster": -8.2, "HSE06-D3(BJ)": -7.1, "rev-vdW-DF2": -5.9, "RPBE": null, "ωB97M-V on a cluster": -6.9}, "spread_in_decades": 2.3}, {"celsius": 600, "log10_per_second": {"r²SCAN+rVV10": 1.1, "CCSD(T) on a cluster": -0.3, "HSE06-D3(BJ)": 0.4, "rev-vdW-DF2": 1.1, "RPBE": null, "ωB97M-V on a cluster": 0.5}, "spread_in_decades": 1.4}]}, {"of": "Backwards from the path's end over the saddle.", "rates": [{"celsius": 25, "log10_per_second": {"r²SCAN+rVV10": -14.8, "CCSD(T) on a cluster": -18.7, "HSE06-D3(BJ)": -14.2, "rev-vdW-DF2": -13.4, "RPBE": -13.1, "ωB97M-V on a cluster": -18.1}, "spread_in_decades": 5.3}, {"celsius": 250, "log10_per_second": {"r²SCAN+rVV10": -2.9, "CCSD(T) on a cluster": -5.1, "HSE06-D3(BJ)": -2.6, "rev-vdW-DF2": -2.1, "RPBE": -1.9, "ωB97M-V on a cluster": -4.7}, "spread_in_decades": 3.0}, {"celsius": 600, "log10_per_second": {"r²SCAN+rVV10": 3.5, "CCSD(T) on a cluster": 2.1, "HSE06-D3(BJ)": 3.7, "rev-vdW-DF2": 3.9, "RPBE": 4.0, "ωB97M-V on a cluster": 2.3}, "spread_in_decades": 1.8}]}]}, "notes": ["A separate search over sites and conformers found no product of this equation alone that lies more than 0.05 eV below this path's."], "states": {"about": "All of these are r²SCAN+rVV10's, unless a key names another method. An atom's number is its place in the cell, and a bonded neighbour is any atom within about 1.3 times the sum of the covalent radii, which at a saddle can be a mere contact. Energies count from the surface before the step, with any arriving gas far away. An imaginary wavenumber is from DFT's curvature along a direction that the optimiser's model gave, so its size is roughly a lower limit. Stiff vibrations are the harmonic ones above 1300 cm⁻¹, of the atoms around the reacting bonds alone. A slab's gap and edges are those of the whole thin slab at its k-points, surface states and underside included, so they aren't the material's own. Those points omit Γ, so they can overstate even the slab's gap, and serve only to compare states. Where a molecule has no bound empty level, its LUMO is a state of its box. The dipole is the whole cell's, and is positive where its positive end is on top. Bader's charges are left out where their basins were doubtful, and on a slab with covalent bonds between like atoms, where their signs can mislead. Hirshfeld's are on another scale, and are usually several times smaller. ", "in_order": [{"state": "the surface before the step", "is": "a minimum", "lengths_Å": {"Si46–Si37": 2.35}, "stiff_vibrations_per_cm": [2131, 2146, 3812], "bonded_neighbours_Å": {"Si37": "Si50 2.35, Si49 2.35, Si31 2.35, Si46 2.35", "Si46": "O72 1.66, Si45 2.34, Si37 2.35, Si43 2.35"}, "hirshfeld_charges_e": {"Si37": -0.01, "Si46": 0.16}, "gap_eV": {"r²SCAN+rVV10": 1.42, "HSE06-D3(BJ)": 1.84}, "band_edges_from_the_vacuum_eV": {"r²SCAN+rVV10": {"highest_filled": -4.98, "lowest_empty": -3.56}, "HSE06-D3(BJ)": {"highest_filled": -5.22, "lowest_empty": -3.38}}, "dipole_e_Å": 0.04}, {"state": "the arriving gas", "is": "a molecule of H₂O", "lengths_Å": {"O74–H75": 0.96}, "stiff_vibrations_per_cm": [1629, 3778, 3882], "bonded_neighbours_Å": {"O74": "H75 0.96, H76 0.96", "H75": "O74 0.96"}, "hirshfeld_charges_e": {"O74": -0.31, "H75": 0.15}, "homo_lumo_gap_eV": {"r²SCAN+rVV10": 7.19, "HSE06-D3(BJ)": 7.95}}, {"state": "the adsorbed complex", "is": "a minimum off the path, the lowest that was found with the gas whole, which may lie at another site", "energy_eV": -0.46, "lengths_Å": {"O74–H75": 0.97, "O74–H73": 1.74, "H75–H64": 1.91}, "stiff_vibrations_per_cm": [1624, 2097, 2149, 3359, 3694, 3773], "bonded_neighbours_Å": {"H64": "Si47 1.50", "H73": "O72 0.98", "O74": "H76 0.97, H75 0.97", "H75": "O74 0.97"}, "hirshfeld_charges_e": {"H64": -0.07, "H73": 0.11, "O74": -0.23, "H75": 0.14}, "gap_eV": {"r²SCAN+rVV10": 1.42, "HSE06-D3(BJ)": 1.84}, "dipole_e_Å": -0.08}, {"state": "the path's start", "is": "a minimum", "energy_eV": -0.27, "lengths_Å": {"Si46–O74": 4.01, "Si37–H75": 4.85, "O74–H75": 0.96, "Si46–Si37": 2.35}}, {"state": "the saddle", "is": "a saddle", "energy_eV": 1.49, "lengths_Å": {"Si46–O74": 1.79, "Si37–H75": 1.83, "O74–H75": 1.12, "Si46–Si37": 3.21}, "angles_deg": {"H75–O74–Si46": 92, "Si37–Si46–O74": 65, "O74–H75–Si37": 163, "Si46–Si37–H75": 40}, "imaginary_wavenumber_per_cm": 580, "stiff_vibrations_per_cm": [1723, 2104, 2124, 3676, 3739], "bonded_neighbours_Å": {"Si37": "H75 1.83, Si31 2.31, Si50 2.33, Si49 2.33", "Si46": "O72 1.66, O74 1.79, Si45 2.33, Si43 2.35", "O74": "H76 0.97, H75 1.12, Si46 1.79", "H75": "O74 1.12, Si37 1.83"}, "hirshfeld_charges_e": {"Si37": -0.08, "Si46": 0.27, "O74": -0.15, "H75": 0.06}, "gap_eV": {"r²SCAN+rVV10": 1.17, "HSE06-D3(BJ)": 1.58}, "dipole_e_Å": 0.2}, {"state": "the path's end", "is": "a minimum", "energy_eV": -0.19, "lengths_Å": {"Si46–O74": 1.66, "Si37–H75": 1.49, "O74–H75": 2.32, "Si46–Si37": 3.3}, "stiff_vibrations_per_cm": [2093, 2161, 2165, 3794, 3806], "bonded_neighbours_Å": {"Si37": "H75 1.49, Si31 2.31, Si50 2.33, Si49 2.33", "Si46": "O74 1.66, O72 1.66, Si45 2.38, Si43 2.38", "O74": "H76 0.96, Si46 1.66", "H75": "Si37 1.49"}, "hirshfeld_charges_e": {"Si37": 0.07, "Si46": 0.29, "O74": -0.27, "H75": -0.09}, "gap_eV": {"r²SCAN+rVV10": 1.48, "HSE06-D3(BJ)": 1.91}, "dipole_e_Å": 0.07}]}, "structures": {"about": "Positions in Å of the reacting groups and the atoms that hold them, with the vacuum along +z. The minima and saddles are r²SCAN+rVV10's. The slab is periodic in its plane, so two bonded atoms may be printed a cell apart.", "the path's start": "Si31 5.76 5.54 11.42; Si37 5.78 5.55 13.77; Si43 1.93 5.55 13.75; Si45 3.85 2.22 13.76; Si46 3.85 4.45 14.52; Si49 7.71 4.44 14.53; Si50 5.77 7.77 14.53; O72 3.89 4.50 16.20; O74 5.98 3.20 17.68; H75 6.41 3.83 18.27; H76 5.30 3.72 17.22", "the saddle": "Si31 5.76 5.54 11.39; Si37 5.70 5.52 13.70; Si43 1.91 5.54 13.84; Si45 3.81 2.16 13.84; Si46 3.22 4.04 15.08; Si49 7.66 4.50 14.45; Si50 5.78 7.71 14.46; O72 2.33 3.64 16.43; O74 4.55 4.50 16.18; H75 5.10 5.01 15.35; H76 4.28 5.06 16.93", "the path's end": "Si31 5.84 5.59 11.30; Si37 5.82 5.58 13.61; Si43 1.87 5.51 13.87; Si45 3.77 2.19 13.88; Si46 3.30 4.12 15.18; Si49 7.62 4.41 14.50; Si50 5.71 7.72 14.50; O72 2.44 3.65 16.51; O74 4.58 4.79 16.00; H75 4.53 4.83 13.69; H76 4.43 4.76 16.95"}, "run_times": ["relaxations with the learned potential PET-MAD and D3(BJ) (73 atoms): 47 s on 8 vCPUs (AMD EPYC).", "search for the step's paths with the learned potential PET-MAD and D3(BJ) (76 atoms): 1,858 s on 16 vCPUs (AMD EPYC).", "starts for a second search with the learned potential PET-MAD and D3(BJ) (76 atoms): 196 s on 8 vCPUs (AMD EPYC).", "searches for saddles and their ends with a learned potential, and not DFT (76 atoms): 84 s on one shared H100.", "single points on a second search's paths with the learned potential PET-MAD and D3(BJ) (76 atoms): 48 s on 4 vCPUs (AMD EPYC).", "search for the lowest product with the learned potential PET-MAD and D3(BJ) (76 atoms): 329 s on 16 vCPUs (AMD EPYC).", "first guesses at the step's saddles with the learned potential PET-MAD and D3(BJ) (76 atoms): 257 s on 16 vCPUs (AMD EPYC).", "relaxations with a learned potential, and not DFT (76 atoms): 57 s on one shared H100.", "checks of the proposed structures with the learned potential PET-MAD and D3(BJ) (76 atoms): 24 s on 8 vCPUs (AMD EPYC).", "single points of a molecule or a capped cluster in HSE06-D3(BJ), ωB97M-V, r²SCAN+rVV10, in a triple-zeta basis, in PySCF, 5 runs (3 to 27 atoms): 12 to 546 s each on 8 vCPUs (AMD EPYC).", "CCSD(T) of a molecule or a capped cluster in a triple-zeta basis, with MP2 in a quadruple-zeta one, in PySCF, 4 runs (24 to 27 atoms): 692 to 1,719 s each on 16 vCPUs (AMD EPYC).", "CCSD(T) of a molecule or a capped cluster in a triple-zeta basis, with MP2 in a quadruple-zeta one, in PySCF (3 atoms): 6 s on 8 vCPUs (AMD EPYC)."]}